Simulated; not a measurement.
{"formula": "Ca5P8", "space_group": "C2/m", "property": "point defect", "of": {"defect": "Se on P's site", "site": ["P", "4i", 0.2784, 0, 0.7422]}, "method": {"name": "HSE06 supercell at one k-point, with the atoms held where r²SCAN left them after a search in PBEsol, and corrected for its size", "program": "VASP 6.6.1, with our DFT code for the band gap and the permittivities, and pydefect 0.10.1 for the correction", "known_error": "Twenty donors' levels were 0.13 eV from measured ones on average, but the eight deeper than 0.1 eV were 0.3 off and the worst 1.2."}, "notes": ["Only the nearest neighbours are listed, so longer bonds may be left out.", "The remaining notes are on the crystal's structure and ground state.", "The gap in r²SCAN is typically 20 to 30% too narrow, by our tests."], "caution": "Some of these results are doubtful; see the notes after them.", "values": {"host_band_gap_eV": 1.88, "stable_charges": [1, -1], "further_charges_may_be_stable": true, "transition_levels": [{"charges": "+1/-1", "above_valence_band_eV": 1.43, "below_conduction_band_eV": 0.45}]}, "structure": {"cell": {"a": 6.911, "b": 11.901, "c": 7.487, "beta": 108.2}, "sites": [["Ca", "2a", 0, 0, 0], ["Ca", "4g", 0, 0.325, 0], ["Ca", "4h", 0, 0.1654, 0.5], ["P", "4i", 0.2784, 0, 0.7422], ["P", "4i", 0.4475, 0, 0.3366], ["P", "8j", 0.2315, 0.3476, 0.7401]], "relaxed_in": "r²SCAN", "starting_structure": "a calculated one from the Materials Project"}, "ground_state": {"method": "r²SCAN", "program": "our DFT code", "energy_above_hull_meV_per_atom": 0, "magnetic_order": "none"}, "notes_on_the_results": {"notes": ["Charges from +1 to −1 were calculated, in a supercell of 52 atoms whose images lie 10.9 Å apart. There, at one mean-value k-point, away from Γ, VASP relaxed eleven defect structures with PBEsol, and then, with r²SCAN, the best at each charge that the defect held. A relaxation stops, often at its first step in the second functional, once it is predicted to gain under 4 meV more in the first or 8 meV in the second, and that gain is counted. One that runs out of steps may have up to 50 meV left. The size correction (after Kumagai and Oba) uses a static permittivity of 13.9 to 18.7 by axis. Of three sites it is on the one that is lowest at a charge of +1, by 0.02 and 2.54 eV in PBEsol. Its other charges were started only there, and on another site its levels may differ.", "VASP then ran HSE06 on four of the defect's structures and on the perfect cell, with the atoms held. Those are the states that were stable in r²SCAN or might become so, and the hybrid hasn't tested any other charge. The valence-band top is the perfect cell's highest level, moved by r²SCAN's step from its k-point to the true top, and the gap of 1.9 eV is HSE06's by our DFT code.", "As the Fermi level rises through the gap, the defect's charge goes from +1 to −1. (+1/−1) lies 1.43 eV above the valence-band top and 0.45 eV below the conduction-band bottom. It takes more than one electron at once, but there the charge 0 lies 0.09 eV higher, so near that a negative U isn't shown.", "Counting from the valence-band top, the study from r²SCAN's energies, in the same gap, has (+1/0) at 1.35 eV; (0/−1) unsettled at 1.43 eV. That study's energy at a charge of 0 isn't plain r²SCAN's, whose self-interaction tends to spread a carrier. The trapped electron's energy is taken from its orbital, as calculated in the same structure without that carrier. Not all of that study's levels are settled.", "At a charge of +1, it has 1 P at 2.34 Å, where P had 1 P at 2.15 Å. At a charge of −1, it has 5 Ca at 2.86 to 2.89 Å, where P had 1 P at 2.15 Å and 4 Ca at 2.94 Å (of which 1 P is now 3.77 Å away), and lies 0.3 Å off the site, and one P atom has moved 1.3 Å away from the defect's site.", "With self-interaction taken out, the study in r²SCAN traps an electron 0.53 eV from the conduction-band bottom, at a charge of 0. Methods can differ by half an eV or more on such a carrier, even on one structure."]}, "run_times": {"this_property": ["Our DFT code, r²SCAN single point (13 atoms, 32 k-points): 10 s on 4 vCPUs (AMD EPYC).", "Our DFT code, HSE06 single point with band energies (13 atoms, 63 k-points, bands at 5 k-points): 3.4 min on 16 vCPUs (AMD EPYC).", "Our DFT code, r²SCAN single point with band energies (13 atoms, 63 k-points, bands at 4 k-points): 10 s on 4 vCPUs (AMD EPYC).", "Our DFT code, r²SCAN DFPT Γ-point phonons, permittivity and Born charges with their ground state (13 atoms, 84 k-points, further k-points of its own for the field's response): 61 s on 16 vCPUs (AMD EPYC).", "pydefect, finite-size charge corrections, 23 runs: 2 to 3 s each on 4 vCPUs, summing to 53 s.", "Its runs, timed or not, include those on the perfect crystal, and the semilocal search for the defect's structures."]}}